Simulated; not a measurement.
{"series": "A film of polar (Pca2₁) Hf₀.₅Zr₀.₅O₂ (001), at the polar bulk's lattice, between O-ended IrO₂(100) electrodes", "what_changes": "the film's thickness", "about": "These values are gathered from the members' own records, and the series may have further members that aren't given here. A pair of members is compared in the methods that have both. The methods disagree on it if two put it in opposite orders, each by more than any stated margin, and it's otherwise too close to tell if one is within that margin. Signs are counted likewise. A percentage is null where the mean size is within the margin. Agreement between methods doesn't show that they're right.", "quantities": [{"quantity": "the upward polarisation in the film's middle, as a share of the bulk's at the same strain, after relaxing from the upward state", "methods_and_checks": ["Each is a shorted, periodic stack at 0 K, relaxed in r²SCAN+rVV10 in VASP from one domain, with interfaces that the learned potential PET-MAD proposed. The other methods are single points on that structure. The electrodes are strained onto the film, by amounts and in cells that can differ between members. An alloy is one ordered arrangement. A stack with an electrode of pure Fe, Co or Ni has collinear spin, and any other has no spin, even if it's magnetic. The barriers' changes on switching also miss our mark. Eight are a mean of 0.7 eV (130%) from measured ones, which is worse than guessing no change. SrRuO₃'s screening length on BaTiO₃ is 2.1 and 3.4 times two measured ones. An electrode twice as thick moved two stacks' changes by 0.05 eV (14 and 10%). Faces of nearly the same energy can have very different barriers, and the search can miss a lower one. Between HfO₂, Hf₀.₅Zr₀.₅O₂ and ZrO₂ on one electrode, beyond the usual shift between those films, 30% of the barriers differed by over 0.25 eV (14% of their mean), and the worst by 2.5 eV, which can reverse the change on switching. So such a difference may come from the face that was found, and not from the film or electrode."], "members": [{"member": "4 cation planes", "note": "Polarised upwards: Its middle distorted out of its phase, and lies 0.21 Å (rms) from the nearest, the tetragonal one. The film is reconstructed at both faces, which can move a barrier by several tenths of an eV. It has doubts on its thinness.", "r²SCAN+rVV10": 0.07}, {"member": "6 cation planes", "note": "Polarised upwards: Its middle distorted out of its phase, and lies 0.24 Å (rms) from the nearest, the tetragonal one. The film is reconstructed at both faces, which can move a barrier by several tenths of an eV. It has doubts on its thinness.", "r²SCAN+rVV10": 0.18}, {"member": "8 cation planes", "note": "The film is reconstructed at both faces, which can move a barrier by several tenths of an eV.", "r²SCAN+rVV10": 0.58}, {"member": "10 cation planes", "note": "The film is reconstructed at both faces, which can move a barrier by several tenths of an eV.", "r²SCAN+rVV10": 0.68}]}, {"quantity": "the electron barrier at the top electrode, with the polarisation pointing towards it, with HSE06's band edges, in eV", "methods_and_checks": ["Each is a shorted, periodic stack at 0 K, relaxed in r²SCAN+rVV10 in VASP from one domain, with interfaces that the learned potential PET-MAD proposed. The other methods are single points on that structure. The electrodes are strained onto the film, by amounts and in cells that can differ between members. An alloy is one ordered arrangement. A stack with an electrode of pure Fe, Co or Ni has collinear spin, and any other has no spin, even if it's magnetic. A barrier is the distance from the Fermi level to the film's band edge, extrapolated to its outermost cations along the straight line of the electrostatic potential at its middle's atoms, whose slope is the field. In a polar (001) fluorite that line is fitted with a tail from each face, which falls to 31% a plane, so its field is the one that the middle would have without the faces' distortions. The values with HSE06's edges are r²SCAN+rVV10's, moved by HSE06's shift of the edge in the film's bulk, so for one bulk their changes are r²SCAN+rVV10's own. These ideal interfaces miss our marks against measured ones, which are rough, oxidised and full of defects. Our 52 barriers with HSE06's edges are a mean of 0.6 eV (28%) off, counting three that we couldn't calculate as wholly wrong, and their changes between electrodes 0.47 eV (94%), with 71% of signs right. In GaN the Fermi level always came out too near the valence band, by up to 1.2 eV. In our own tests, HSE06 in the whole stack differed from its edges alone by a mean of 0.15 eV, and by up to 0.7 (25%). An electrode twice as thick moved two stacks' barriers by up to 0.07 eV (3%), and Quantum ESPRESSO matched VASP's PBEsol barriers to a mean of 0.01 eV (under 1%). Faces of nearly the same energy can have very different barriers, and the search can miss a lower one. Between HfO₂, Hf₀.₅Zr₀.₅O₂ and ZrO₂ on one electrode, beyond the usual shift between those films, 30% of the barriers differed by over 0.25 eV (14% of their mean), and the worst by 2.5 eV, which can reverse the change on switching. So such a difference may come from the face that was found, and not from the film or electrode."], "members": [{"member": "8 cation planes", "note": "The film is reconstructed at both faces, which can move a barrier by several tenths of an eV.", "HSE06's edges on r²SCAN+rVV10's line-up": 2.22}, {"member": "10 cation planes", "note": "The film is reconstructed at both faces, which can move a barrier by several tenths of an eV.", "HSE06's edges on r²SCAN+rVV10's line-up": 2.04}]}, {"quantity": "the electron barrier at the top electrode, with the polarisation pointing towards it, in eV", "methods_and_checks": ["Each is a shorted, periodic stack at 0 K, relaxed in r²SCAN+rVV10 in VASP from one domain, with interfaces that the learned potential PET-MAD proposed. The other methods are single points on that structure. The electrodes are strained onto the film, by amounts and in cells that can differ between members. An alloy is one ordered arrangement. A stack with an electrode of pure Fe, Co or Ni has collinear spin, and any other has no spin, even if it's magnetic. A barrier is the distance from the Fermi level to the film's band edge, extrapolated to its outermost cations along the straight line of the electrostatic potential at its middle's atoms, whose slope is the field. In a polar (001) fluorite that line is fitted with a tail from each face, which falls to 31% a plane, so its field is the one that the middle would have without the faces' distortions. These ideal interfaces miss our marks against measured ones, which are rough, oxidised and full of defects. Our 52 barriers with HSE06's edges are a mean of 0.6 eV (28%) off, counting three that we couldn't calculate as wholly wrong, and their changes between electrodes 0.47 eV (94%), with 71% of signs right. In GaN the Fermi level always came out too near the valence band, by up to 1.2 eV. In our own tests, HSE06 in the whole stack differed from its edges alone by a mean of 0.15 eV, and by up to 0.7 (25%). An electrode twice as thick moved two stacks' barriers by up to 0.07 eV (3%), and Quantum ESPRESSO matched VASP's PBEsol barriers to a mean of 0.01 eV (under 1%). Faces of nearly the same energy can have very different barriers, and the search can miss a lower one. Between HfO₂, Hf₀.₅Zr₀.₅O₂ and ZrO₂ on one electrode, beyond the usual shift between those films, 30% of the barriers differed by over 0.25 eV (14% of their mean), and the worst by 2.5 eV, which can reverse the change on switching. So such a difference may come from the face that was found, and not from the film or electrode."], "members": [{"member": "8 cation planes", "note": "The film is reconstructed at both faces, which can move a barrier by several tenths of an eV.", "r²SCAN+rVV10": 1.8, "PBEsol": 1.43, "LDA": 1.38, "RPBE": 1.53, "TASK": 2.25}, {"member": "10 cation planes", "note": "The film is reconstructed at both faces, which can move a barrier by several tenths of an eV.", "r²SCAN+rVV10": 1.62, "PBEsol": 1.27, "LDA": 1.21, "RPBE": 1.36, "TASK": 2.06}], "agreement": {"margin": 0.05, "all methods": {"on_each_member's_sign": {"agree": 2, "disagree": 0}, "on_each_pair's_order": {"agree": 1, "disagree": 0}}, "PBEsol against r²SCAN+rVV10": {"on_each_member's_sign": {"agree": 2, "disagree": 0}, "on_each_pair's_order": {"agree": 1, "disagree": 0}, "mean_difference": -0.36, "mean_absolute_difference_as_percent_of_the_mean_size": 21.1, "mean_absolute_difference_in_changes_between_members_as_percent_of_their_mean_size": 11.1}, "LDA against r²SCAN+rVV10": {"on_each_member's_sign": {"agree": 2, "disagree": 0}, "on_each_pair's_order": {"agree": 1, "disagree": 0}, "mean_difference": -0.415, "mean_absolute_difference_as_percent_of_the_mean_size": 24.3, "mean_absolute_difference_in_changes_between_members_as_percent_of_their_mean_size": 5.6}, "RPBE against r²SCAN+rVV10": {"on_each_member's_sign": {"agree": 2, "disagree": 0}, "on_each_pair's_order": {"agree": 1, "disagree": 0}, "mean_difference": -0.265, "mean_absolute_difference_as_percent_of_the_mean_size": 15.5, "mean_absolute_difference_in_changes_between_members_as_percent_of_their_mean_size": 5.6}, "TASK against r²SCAN+rVV10": {"on_each_member's_sign": {"agree": 2, "disagree": 0}, "on_each_pair's_order": {"agree": 1, "disagree": 0}, "mean_difference": 0.445, "mean_absolute_difference_as_percent_of_the_mean_size": 26.0, "mean_absolute_difference_in_changes_between_members_as_percent_of_their_mean_size": 5.6}}}, {"quantity": "the electron barrier at the top electrode, with the polarisation pointing away from it, with HSE06's band edges, in eV", "methods_and_checks": ["Each is a shorted, periodic stack at 0 K, relaxed in r²SCAN+rVV10 in VASP from one domain, with interfaces that the learned potential PET-MAD proposed. The other methods are single points on that structure. The electrodes are strained onto the film, by amounts and in cells that can differ between members. An alloy is one ordered arrangement. A stack with an electrode of pure Fe, Co or Ni has collinear spin, and any other has no spin, even if it's magnetic. A barrier is the distance from the Fermi level to the film's band edge, extrapolated to its outermost cations along the straight line of the electrostatic potential at its middle's atoms, whose slope is the field. In a polar (001) fluorite that line is fitted with a tail from each face, which falls to 31% a plane, so its field is the one that the middle would have without the faces' distortions. The values with HSE06's edges are r²SCAN+rVV10's, moved by HSE06's shift of the edge in the film's bulk, so for one bulk their changes are r²SCAN+rVV10's own. These ideal interfaces miss our marks against measured ones, which are rough, oxidised and full of defects. Our 52 barriers with HSE06's edges are a mean of 0.6 eV (28%) off, counting three that we couldn't calculate as wholly wrong, and their changes between electrodes 0.47 eV (94%), with 71% of signs right. In GaN the Fermi level always came out too near the valence band, by up to 1.2 eV. In our own tests, HSE06 in the whole stack differed from its edges alone by a mean of 0.15 eV, and by up to 0.7 (25%). An electrode twice as thick moved two stacks' barriers by up to 0.07 eV (3%), and Quantum ESPRESSO matched VASP's PBEsol barriers to a mean of 0.01 eV (under 1%). Faces of nearly the same energy can have very different barriers, and the search can miss a lower one. Between HfO₂, Hf₀.₅Zr₀.₅O₂ and ZrO₂ on one electrode, beyond the usual shift between those films, 30% of the barriers differed by over 0.25 eV (14% of their mean), and the worst by 2.5 eV, which can reverse the change on switching. So such a difference may come from the face that was found, and not from the film or electrode."], "members": [{"member": "8 cation planes", "note": "The film is reconstructed at both faces, which can move a barrier by several tenths of an eV.", "HSE06's edges on r²SCAN+rVV10's line-up": 4.02}, {"member": "10 cation planes", "note": "The film is reconstructed at both faces, which can move a barrier by several tenths of an eV.", "HSE06's edges on r²SCAN+rVV10's line-up": 4.1}]}, {"quantity": "the electron barrier at the top electrode, with the polarisation pointing away from it, in eV", "methods_and_checks": ["Each is a shorted, periodic stack at 0 K, relaxed in r²SCAN+rVV10 in VASP from one domain, with interfaces that the learned potential PET-MAD proposed. The other methods are single points on that structure. The electrodes are strained onto the film, by amounts and in cells that can differ between members. An alloy is one ordered arrangement. A stack with an electrode of pure Fe, Co or Ni has collinear spin, and any other has no spin, even if it's magnetic. A barrier is the distance from the Fermi level to the film's band edge, extrapolated to its outermost cations along the straight line of the electrostatic potential at its middle's atoms, whose slope is the field. In a polar (001) fluorite that line is fitted with a tail from each face, which falls to 31% a plane, so its field is the one that the middle would have without the faces' distortions. These ideal interfaces miss our marks against measured ones, which are rough, oxidised and full of defects. Our 52 barriers with HSE06's edges are a mean of 0.6 eV (28%) off, counting three that we couldn't calculate as wholly wrong, and their changes between electrodes 0.47 eV (94%), with 71% of signs right. In GaN the Fermi level always came out too near the valence band, by up to 1.2 eV. In our own tests, HSE06 in the whole stack differed from its edges alone by a mean of 0.15 eV, and by up to 0.7 (25%). An electrode twice as thick moved two stacks' barriers by up to 0.07 eV (3%), and Quantum ESPRESSO matched VASP's PBEsol barriers to a mean of 0.01 eV (under 1%). Faces of nearly the same energy can have very different barriers, and the search can miss a lower one. Between HfO₂, Hf₀.₅Zr₀.₅O₂ and ZrO₂ on one electrode, beyond the usual shift between those films, 30% of the barriers differed by over 0.25 eV (14% of their mean), and the worst by 2.5 eV, which can reverse the change on switching. So such a difference may come from the face that was found, and not from the film or electrode."], "members": [{"member": "8 cation planes", "note": "The film is reconstructed at both faces, which can move a barrier by several tenths of an eV.", "r²SCAN+rVV10": 3.6, "PBEsol": 3.09, "LDA": 3.05, "RPBE": 3.2, "TASK": 4.2}, {"member": "10 cation planes", "note": "The film is reconstructed at both faces, which can move a barrier by several tenths of an eV.", "r²SCAN+rVV10": 3.68, "PBEsol": 3.15, "LDA": 3.11, "RPBE": 3.26, "TASK": 4.27}], "agreement": {"margin": 0.05, "all methods": {"on_each_member's_sign": {"agree": 2, "disagree": 0}, "on_each_pair's_order": {"agree": 1, "disagree": 0}}, "PBEsol against r²SCAN+rVV10": {"on_each_member's_sign": {"agree": 2, "disagree": 0}, "on_each_pair's_order": {"agree": 1, "disagree": 0}, "mean_difference": -0.52, "mean_absolute_difference_as_percent_of_the_mean_size": 14.3, "mean_absolute_difference_in_changes_between_members_as_percent_of_their_mean_size": 25.0}, "LDA against r²SCAN+rVV10": {"on_each_member's_sign": {"agree": 2, "disagree": 0}, "on_each_pair's_order": {"agree": 1, "disagree": 0}, "mean_difference": -0.56, "mean_absolute_difference_as_percent_of_the_mean_size": 15.4, "mean_absolute_difference_in_changes_between_members_as_percent_of_their_mean_size": 25.0}, "RPBE against r²SCAN+rVV10": {"on_each_member's_sign": {"agree": 2, "disagree": 0}, "on_each_pair's_order": {"agree": 1, "disagree": 0}, "mean_difference": -0.41, "mean_absolute_difference_as_percent_of_the_mean_size": 11.3, "mean_absolute_difference_in_changes_between_members_as_percent_of_their_mean_size": 25.0}, "TASK against r²SCAN+rVV10": {"on_each_member's_sign": {"agree": 2, "disagree": 0}, "on_each_pair's_order": {"agree": 1, "disagree": 0}, "mean_difference": 0.595, "mean_absolute_difference_as_percent_of_the_mean_size": 16.3, "mean_absolute_difference_in_changes_between_members_as_percent_of_their_mean_size": 12.5}}}, {"quantity": "the top electrode's electron barrier with the polarisation pointing away from it, less that with it pointing towards it, in eV", "methods_and_checks": ["Each is a shorted, periodic stack at 0 K, relaxed in r²SCAN+rVV10 in VASP from one domain, with interfaces that the learned potential PET-MAD proposed. The other methods are single points on that structure. The electrodes are strained onto the film, by amounts and in cells that can differ between members. An alloy is one ordered arrangement. A stack with an electrode of pure Fe, Co or Ni has collinear spin, and any other has no spin, even if it's magnetic. A barrier is the distance from the Fermi level to the film's band edge, extrapolated to its outermost cations along the straight line of the electrostatic potential at its middle's atoms, whose slope is the field. In a polar (001) fluorite that line is fitted with a tail from each face, which falls to 31% a plane, so its field is the one that the middle would have without the faces' distortions. A cubic electrode on a perovskite starts from one registry in both polarities, and otherwise each polarity has its own lowest interfaces. A change in their bonding can outweigh the imperfect screening, and reverse the sign. The barriers' changes on switching also miss our mark. Eight are a mean of 0.7 eV (130%) from measured ones, which is worse than guessing no change. SrRuO₃'s screening length on BaTiO₃ is 2.1 and 3.4 times two measured ones. An electrode twice as thick moved two stacks' changes by 0.05 eV (14 and 10%). Faces of nearly the same energy can have very different barriers, and the search can miss a lower one. Between HfO₂, Hf₀.₅Zr₀.₅O₂ and ZrO₂ on one electrode, beyond the usual shift between those films, 30% of the barriers differed by over 0.25 eV (14% of their mean), and the worst by 2.5 eV, which can reverse the change on switching. So such a difference may come from the face that was found, and not from the film or electrode."], "members": [{"member": "8 cation planes", "note": "The film is reconstructed at both faces, which can move a barrier by several tenths of an eV.", "r²SCAN+rVV10": 1.8, "PBEsol": 1.66, "LDA": 1.66, "RPBE": 1.67, "TASK": 1.94}, {"member": "10 cation planes", "note": "The film is reconstructed at both faces, which can move a barrier by several tenths of an eV.", "r²SCAN+rVV10": 2.06, "PBEsol": 1.89, "LDA": 1.9, "RPBE": 1.9, "TASK": 2.21}], "agreement": {"margin": 0.05, "all methods": {"on_each_member's_sign": {"agree": 2, "disagree": 0}, "on_each_pair's_order": {"agree": 1, "disagree": 0}}, "PBEsol against r²SCAN+rVV10": {"on_each_member's_sign": {"agree": 2, "disagree": 0}, "on_each_pair's_order": {"agree": 1, "disagree": 0}, "mean_difference": -0.155, "mean_absolute_difference_as_percent_of_the_mean_size": 8.0, "mean_absolute_difference_in_changes_between_members_as_percent_of_their_mean_size": 11.5}, "LDA against r²SCAN+rVV10": {"on_each_member's_sign": {"agree": 2, "disagree": 0}, "on_each_pair's_order": {"agree": 1, "disagree": 0}, "mean_difference": -0.15, "mean_absolute_difference_as_percent_of_the_mean_size": 7.8, "mean_absolute_difference_in_changes_between_members_as_percent_of_their_mean_size": 7.7}, "RPBE against r²SCAN+rVV10": {"on_each_member's_sign": {"agree": 2, "disagree": 0}, "on_each_pair's_order": {"agree": 1, "disagree": 0}, "mean_difference": -0.145, "mean_absolute_difference_as_percent_of_the_mean_size": 7.5, "mean_absolute_difference_in_changes_between_members_as_percent_of_their_mean_size": 11.5}, "TASK against r²SCAN+rVV10": {"on_each_member's_sign": {"agree": 2, "disagree": 0}, "on_each_pair's_order": {"agree": 1, "disagree": 0}, "mean_difference": 0.145, "mean_absolute_difference_as_percent_of_the_mean_size": 7.5, "mean_absolute_difference_in_changes_between_members_as_percent_of_their_mean_size": 3.8}}}, {"quantity": "the top electrode's effective screening length, in Å", "methods_and_checks": ["Each is a shorted, periodic stack at 0 K, relaxed in r²SCAN+rVV10 in VASP from one domain, with interfaces that the learned potential PET-MAD proposed. The other methods are single points on that structure. The electrodes are strained onto the film, by amounts and in cells that can differ between members. An alloy is one ordered arrangement. A stack with an electrode of pure Fe, Co or Ni has collinear spin, and any other has no spin, even if it's magnetic. A barrier is the distance from the Fermi level to the film's band edge, extrapolated to its outermost cations along the straight line of the electrostatic potential at its middle's atoms, whose slope is the field. In a polar (001) fluorite that line is fitted with a tail from each face, which falls to 31% a plane, so its field is the one that the middle would have without the faces' distortions. The effective screening length is ε₀ times the barrier's change on switching, over the displacement field's. A cubic electrode on a perovskite starts from one registry in both polarities, and otherwise each polarity has its own lowest interfaces. A change in their bonding can outweigh the imperfect screening, and reverse the sign. The barriers' changes on switching also miss our mark. Eight are a mean of 0.7 eV (130%) from measured ones, which is worse than guessing no change. SrRuO₃'s screening length on BaTiO₃ is 2.1 and 3.4 times two measured ones. An electrode twice as thick moved two stacks' changes by 0.05 eV (14 and 10%). Faces of nearly the same energy can have very different barriers, and the search can miss a lower one. Between HfO₂, Hf₀.₅Zr₀.₅O₂ and ZrO₂ on one electrode, beyond the usual shift between those films, 30% of the barriers differed by over 0.25 eV (14% of their mean), and the worst by 2.5 eV, which can reverse the change on switching. So such a difference may come from the face that was found, and not from the film or electrode."], "members": [{"member": "8 cation planes", "note": "The film is reconstructed at both faces, which can move a barrier by several tenths of an eV.", "r²SCAN+rVV10": 0.296}, {"member": "10 cation planes", "note": "The film is reconstructed at both faces, which can move a barrier by several tenths of an eV.", "r²SCAN+rVV10": 0.277}]}, {"quantity": "the field along the polarisation, in MV/cm", "methods_and_checks": ["Each is a shorted, periodic stack at 0 K, relaxed in r²SCAN+rVV10 in VASP from one domain, with interfaces that the learned potential PET-MAD proposed. The other methods are single points on that structure. The electrodes are strained onto the film, by amounts and in cells that can differ between members. An alloy is one ordered arrangement. A stack with an electrode of pure Fe, Co or Ni has collinear spin, and any other has no spin, even if it's magnetic. A barrier is the distance from the Fermi level to the film's band edge, extrapolated to its outermost cations along the straight line of the electrostatic potential at its middle's atoms, whose slope is the field. In a polar (001) fluorite that line is fitted with a tail from each face, which falls to 31% a plane, so its field is the one that the middle would have without the faces' distortions. A cubic electrode on a perovskite starts from one registry in both polarities, and otherwise each polarity has its own lowest interfaces. A change in their bonding can outweigh the imperfect screening, and reverse the sign. The barriers' changes on switching also miss our mark. Eight are a mean of 0.7 eV (130%) from measured ones, which is worse than guessing no change. SrRuO₃'s screening length on BaTiO₃ is 2.1 and 3.4 times two measured ones. An electrode twice as thick moved two stacks' changes by 0.05 eV (14 and 10%). Faces of nearly the same energy can have very different barriers, and the search can miss a lower one. Between HfO₂, Hf₀.₅Zr₀.₅O₂ and ZrO₂ on one electrode, beyond the usual shift between those films, 30% of the barriers differed by over 0.25 eV (14% of their mean), and the worst by 2.5 eV, which can reverse the change on switching. So such a difference may come from the face that was found, and not from the film or electrode."], "members": [{"member": "8 cation planes", "note": "The film is reconstructed at both faces, which can move a barrier by several tenths of an eV.", "r²SCAN+rVV10": -10.18, "PBEsol": -9.39, "LDA": -9.39, "RPBE": -9.4, "TASK": -10.96}, {"member": "10 cation planes", "note": "The film is reconstructed at both faces, which can move a barrier by several tenths of an eV.", "r²SCAN+rVV10": -9.04, "PBEsol": -8.28, "LDA": -8.35, "RPBE": -8.34, "TASK": -9.69}], "agreement": {"margin": 0.3, "all methods": {"on_each_member's_sign": {"agree": 2, "disagree": 0}, "on_each_pair's_order": {"agree": 1, "disagree": 0}}, "PBEsol against r²SCAN+rVV10": {"on_each_member's_sign": {"agree": 2, "disagree": 0}, "on_each_pair's_order": {"agree": 1, "disagree": 0}, "mean_difference": 0.775, "mean_absolute_difference_as_percent_of_the_mean_size": 8.1, "mean_absolute_difference_in_changes_between_members_as_percent_of_their_mean_size": 2.6}, "LDA against r²SCAN+rVV10": {"on_each_member's_sign": {"agree": 2, "disagree": 0}, "on_each_pair's_order": {"agree": 1, "disagree": 0}, "mean_difference": 0.74, "mean_absolute_difference_as_percent_of_the_mean_size": 7.7, "mean_absolute_difference_in_changes_between_members_as_percent_of_their_mean_size": 8.8}, "RPBE against r²SCAN+rVV10": {"on_each_member's_sign": {"agree": 2, "disagree": 0}, "on_each_pair's_order": {"agree": 1, "disagree": 0}, "mean_difference": 0.74, "mean_absolute_difference_as_percent_of_the_mean_size": 7.7, "mean_absolute_difference_in_changes_between_members_as_percent_of_their_mean_size": 7.0}, "TASK against r²SCAN+rVV10": {"on_each_member's_sign": {"agree": 2, "disagree": 0}, "on_each_pair's_order": {"agree": 1, "disagree": 0}, "mean_difference": -0.715, "mean_absolute_difference_as_percent_of_the_mean_size": 7.4, "mean_absolute_difference_in_changes_between_members_as_percent_of_their_mean_size": 11.4}}}]}